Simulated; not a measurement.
{"formula": "CaInMoF6", "space_group": "P-31c", "property": "infrared spectrum", "method": {"name": "r²SCAN+U (U = 2.7 eV on Mo), from the harmonic vibrations at Γ and the Born charges, with those charges from Berry phases, and with the electronic permittivity in HSE06", "program": "dft", "known_error": "In our tests of r²SCAN on 200 measured infrared and Raman lines of 41 crystals, half of the frequencies were within 1.6% and nine in ten within 7%, soft ones worst, but no intensity was compared with a measurement; none of those tests was on a magnet."}, "notes": ["In our tests HSE06's electronic permittivity was 5% below the measured one in MnO, and 7 to 25% below PBEsol+U's in four oxides.", "By symmetry, the optical modes are 3A1g + 8Eg, seen in Raman spectra alone; 5A2u + 9Eu, seen in infrared spectra alone; and 4A1u + 5A2g, seen in neither.", "Only a few kinds of bond are examined in naming a mode's motion, so it may also stretch others.", "The lines are at their harmonic, transverse frequencies. Stability away from Γ wasn't calculated. Intensities are areas, averaged over directions and for a mole of the formula as it's written. A relative one has the largest as 100, and is null where symmetry forbids the line. Brackets give the direction of the field that is absorbed. Only the main shares of the kinetic energy are given.", "The remaining notes are on the crystal's structure and ground state.", "The gap in r²SCAN+U may be too narrow, but a U on Mo or W can also open a gap in a crystal that is really a metal.", "r²SCAN+U can choose the wrong magnetic order, or give one to a crystal that really has none."], "caution": "The crystal's structure or ground state is in some doubt; see the notes after the results.", "values": {"infrared_active_lines": 14, "strongest_line_cm-1": 417, "its_intensity_km_per_mol": 932, "total_intensity_km_per_mol": 2591, "highest_polar_longitudinal_frequency_cm-1": 510, "lines": [{"frequency_cm-1": 41, "symmetry": "Eg", "relative_intensity": null, "raman_active": true, "kinetic_energy": "F 47%, Mo 38%, Ca 15%", "motion": "shifts MoF₆ groups"}, {"frequency_cm-1": 49, "symmetry": "Eu (⊥ c)", "relative_intensity": 0, "raman_active": false, "kinetic_energy": "In 100%"}, {"frequency_cm-1": 50, "symmetry": "A2g", "relative_intensity": null, "raman_active": false, "kinetic_energy": "F 52%, Mo 39%", "motion": "shifts MoF₆ groups"}, {"frequency_cm-1": 52, "symmetry": "A2u (∥ c)", "relative_intensity": 6, "raman_active": false, "kinetic_energy": "In 52%, F 34%"}, {"frequency_cm-1": 60, "symmetry": "Eu (⊥ c)", "relative_intensity": 11, "raman_active": false, "kinetic_energy": "In 68%, F 18%"}, {"frequency_cm-1": 81, "symmetry": "A2u (∥ c)", "relative_intensity": 4, "raman_active": false, "kinetic_energy": "F 66%, Ca 18%, In 16%", "motion": "turns MoF₆ groups"}, {"frequency_cm-1": 81, "symmetry": "A1u", "relative_intensity": null, "raman_active": false, "kinetic_energy": "In 99%"}, {"frequency_cm-1": 100, "symmetry": "Eu (⊥ c)", "relative_intensity": 0, "raman_active": false, "kinetic_energy": "F 99%", "motion": "turns MoF₆ groups"}, {"frequency_cm-1": 103, "symmetry": "A2g", "relative_intensity": null, "raman_active": false, "kinetic_energy": "Ca 53%, F 42%"}, {"frequency_cm-1": 111, "symmetry": "Eg", "relative_intensity": null, "raman_active": true, "kinetic_energy": "F 99%", "motion": "turns MoF₆ groups"}, {"frequency_cm-1": 137, "symmetry": "A2u (∥ c)", "relative_intensity": 2, "raman_active": false, "kinetic_energy": "F 38%, Ca 37%, Mo 25%"}, {"frequency_cm-1": 144, "symmetry": "A1u", "relative_intensity": null, "raman_active": false, "kinetic_energy": "F 99%", "motion": "bends MoF₆ groups"}, {"frequency_cm-1": 151, "symmetry": "A2g", "relative_intensity": null, "raman_active": false, "kinetic_energy": "F 68%, Mo 29%"}, {"frequency_cm-1": 162, "symmetry": "Eu (⊥ c)", "relative_intensity": 6, "raman_active": false, "kinetic_energy": "F 89%", "motion": "bends MoF₆ groups"}, {"frequency_cm-1": 165, "symmetry": "A1g", "relative_intensity": null, "raman_active": true, "kinetic_energy": "F 100%", "motion": "bends MoF₆ groups"}, {"frequency_cm-1": 170, "symmetry": "Eg", "relative_intensity": null, "raman_active": true, "kinetic_energy": "F 90%", "motion": "bends MoF₆ groups"}, {"frequency_cm-1": 219, "symmetry": "Eu (⊥ c)", "relative_intensity": 2, "raman_active": false, "kinetic_energy": "F 49%, Ca 27%, Mo 24%", "motion": "bends MoF₆ groups"}, {"frequency_cm-1": 227, "symmetry": "Eg", "relative_intensity": null, "raman_active": true, "kinetic_energy": "F 44%, Ca 31%, Mo 25%", "motion": "bends MoF₆ groups"}, {"frequency_cm-1": 244, "symmetry": "Eu (⊥ c)", "relative_intensity": 12, "raman_active": false, "kinetic_energy": "F 96%", "motion": "bends MoF₆ groups"}, {"frequency_cm-1": 258, "symmetry": "Eg", "relative_intensity": null, "raman_active": true, "kinetic_energy": "F 97%", "motion": "bends MoF₆ groups"}, {"frequency_cm-1": 292, "symmetry": "A2u (∥ c)", "relative_intensity": 13, "raman_active": false, "kinetic_energy": "F 66%, Ca 32%"}, {"frequency_cm-1": 306, "symmetry": "A2g", "relative_intensity": null, "raman_active": false, "kinetic_energy": "F 70%, Ca 29%"}, {"frequency_cm-1": 329, "symmetry": "Eu (⊥ c)", "relative_intensity": 59, "raman_active": false, "kinetic_energy": "F 55%, Ca 45%"}, {"frequency_cm-1": 335, "symmetry": "Eg", "relative_intensity": null, "raman_active": true, "kinetic_energy": "F 58%, Ca 41%"}, {"frequency_cm-1": 339, "symmetry": "A1u", "relative_intensity": null, "raman_active": false, "kinetic_energy": "F 100%", "motion": "bends MoF₆ groups"}, {"frequency_cm-1": 339, "symmetry": "A1g", "relative_intensity": null, "raman_active": true, "kinetic_energy": "F 100%", "motion": "bends MoF₆ groups"}, {"frequency_cm-1": 396, "symmetry": "Eu (⊥ c)", "relative_intensity": 7, "raman_active": false, "kinetic_energy": "F 99%", "motion": "stretches Mo–F antisymmetrically"}, {"frequency_cm-1": 405, "symmetry": "Eg", "relative_intensity": null, "raman_active": true, "kinetic_energy": "F 99%", "motion": "stretches Mo–F antisymmetrically"}, {"frequency_cm-1": 412, "symmetry": "A2u (∥ c)", "relative_intensity": 56, "raman_active": false, "kinetic_energy": "F 65%, Mo 33%", "motion": "stretches Mo–F antisymmetrically"}, {"frequency_cm-1": 417, "symmetry": "Eu (⊥ c)", "relative_intensity": 100, "raman_active": false, "kinetic_energy": "F 64%, Mo 36%", "motion": "stretches Mo–F antisymmetrically"}, {"frequency_cm-1": 428, "symmetry": "Eg", "relative_intensity": null, "raman_active": true, "kinetic_energy": "F 66%, Mo 33%", "motion": "stretches Mo–F antisymmetrically"}, {"frequency_cm-1": 489, "symmetry": "A1g", "relative_intensity": null, "raman_active": true, "kinetic_energy": "F 100%", "motion": "stretches Mo–F symmetrically"}, {"frequency_cm-1": 489, "symmetry": "A1u", "relative_intensity": null, "raman_active": false, "kinetic_energy": "F 100%", "motion": "stretches Mo–F symmetrically"}, {"frequency_cm-1": 493, "symmetry": "A2g", "relative_intensity": null, "raman_active": false, "kinetic_energy": "F 68%, Mo 26%", "motion": "stretches Mo–F antisymmetrically"}]}, "structure": {"cell": {"a": 5.905, "c": 11.023}, "sites": [["Ca", "2c", "1/3", "2/3", 0.25], ["In", "2b", 0, 0, 0], ["Mo", "2d", "2/3", "1/3", 0.25], ["F", "12i", 0.0244, 0.3808, 0.6505]], "relaxed_in": "r²SCAN+U (U = 2.7 eV on Mo)", "starting_structure": "a calculated one from the Alexandria database"}, "ground_state": {"method": "r²SCAN+U", "program": "dft", "energy_above_hull_meV_per_atom": 93, "magnetic_order": "ferromagnetic", "kind_of_order_is_decided_in_this_method": false}, "notes_on_the_results": {"notes": ["The Born charges, as means over directions and each element's atoms, are 2.41 for Ca, 1.77 for In, 3.23 for Mo and −1.24 for F. A line's dipole needn't follow from the mean Born charges, since their principal values run from −2.03 to −0.54 for F.", "The remaining notes are on the crystal's structure and ground state.", "The lowest calculated mixture of competing phases rests on the fitted energy of Mo, with which that metal's compounds are usually off by 0.1 eV for each of its atoms, and seldom by over 0.3. Alloys and other metal-rich compounds of Mo are left out in r²SCAN+U, and one of them might lower the mixture.", "The magnetic order is undecided, since the lowest states are too close to rank with confidence.", "The gap depends on the order: in r²SCAN+U and on the same k-points, another state, with opposed spins and no net moment, has a gap that is 0.25 eV wider."]}, "run_times": {"this_property": ["r²SCAN+U finite-difference Γ-point phonons with their ground state (18 atoms, 32 k-points, spin-polarised): 1.9 min on 16 vCPUs (Intel Xeon).", "r²SCAN+U single point with Berry-phase polarisation (18 atoms, 32 k-points, spin-polarised): 22 s on 4 vCPUs (Intel Xeon).", "r²SCAN+U single point with Berry-phase polarisation, 9 runs (18 atoms, 32 k-points, spin-polarised): 10 to 27 s each on 16 vCPUs (Intel Xeon), summing to 2.4 min.", "HSE06 single point (18 atoms, 12 k-points, spin-polarised): 34 s on 16 vCPUs (Intel Xeon).", "HSE06 DFPT permittivity and Born charges with their ground state (18 atoms, 12 k-points, further k-points of its own for the field's response, spin-polarised): 4.0 min on 32 vCPUs (Intel Xeon).", "Together these used 3.5 vCPU-hours."]}}